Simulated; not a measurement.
{"formula": "Li2GeF6", "space_group": "P321", "property": "Raman spectrum", "method": {"name": "harmonic modes at Γ, from force constants, Born charges and Raman tensors by perturbation theory in r²SCAN, with Placzek's formula for a powder's areas at 532 nm and 300 K, off resonance", "program": "The DFT code, with our own scripts for the modes, their symmetries and their areas", "known_error": "In our tests on 40 insulators, half of 110 measured Raman lines were met within 1.4%, and nine in ten within 7%; the line of largest area was the one that is measured strongest in 8 of 10 crystals (whose spectra we took from memory), and no efficiency was set against a measured one."}, "notes": ["Strongest means of largest area. Widths aren't calculated, and a narrow line may stand taller.", "Only a few kinds of bond are examined in naming a mode's motion, so it may also stretch others.", "Stability away from Γ wasn't calculated.", "The remaining notes are on the crystal's structure and ground state.", "The gap of a halide in r²SCAN is typically 25 to 35% too narrow, by our tests."], "structure": {"cell": {"a": 8.371, "c": 4.566}, "sites": [["Li", "3e", 0.3664, 0, 0], ["Li", "3f", 0.7012, 0, 0.5], ["Ge", "1a", 0, 0, 0], ["Ge", "2d", "1/3", "2/3", 0.4908], ["F", "6g", 0.0968, 0.2053, 0.2216], ["F", "6g", 0.1288, 0.5788, 0.2676], ["F", "6g", 0.2235, 0.4611, 0.7132]], "relaxed_in": "r²SCAN", "starting_structure": "a measured one from the Crystallography Open Database"}, "values": {"lines_allowed_by_symmetry": 38, "strongest_line_cm-1": 619, "strongest_line_percent_of_area": 66, "strongest_line_efficiency_1e-9_per_cm_per_sr": 37, "total_efficiency_1e-9_per_cm_per_sr": 57, "lines": [{"frequency_cm-1": 90, "symmetry": "A1", "area_percent_of_strongest": "<1", "kinetic_energy_and_motion": "F 59%, Ge 41%; shifts GeF₆ groups"}, {"frequency_cm-1": 111, "symmetry": "E", "area_percent_of_strongest": "<1", "kinetic_energy_and_motion": "F 87%; turns GeF₆ groups"}, {"frequency_cm-1": 119, "symmetry": "E", "area_percent_of_strongest": "<1", "kinetic_energy_and_motion": "F 58%, Ge 40%; shifts GeF₆ groups"}, {"frequency_cm-1": 124, "symmetry": "E", "area_percent_of_strongest": "<1", "kinetic_energy_and_motion": "F 53%, Ge 44%; shifts GeF₆ groups"}, {"frequency_cm-1": 129, "symmetry": "A1", "area_percent_of_strongest": "<1", "kinetic_energy_and_motion": "F 94%; turns GeF₆ groups"}, {"frequency_cm-1": 137, "symmetry": "E", "area_percent_of_strongest": "<1", "kinetic_energy_and_motion": "F 97%; turns GeF₆ groups"}, {"frequency_cm-1": 158, "symmetry": "E", "area_percent_of_strongest": "<1", "kinetic_energy_and_motion": "F 99%; turns GeF₆ groups"}, {"frequency_cm-1": 218, "symmetry": "E", "area_percent_of_strongest": "<1", "kinetic_energy_and_motion": "Li 69%, F 29%"}, {"frequency_cm-1": 234, "symmetry": "E", "area_percent_of_strongest": "<1", "kinetic_energy_and_motion": "F 92%; bends GeF₆ groups"}, {"frequency_cm-1": 239, "symmetry": "A1", "area_percent_of_strongest": 1, "kinetic_energy_and_motion": "F 88%; bends GeF₆ groups"}, {"frequency_cm-1": 246, "symmetry": "E", "area_percent_of_strongest": "<1", "kinetic_energy_and_motion": "F 77%, Li 22%; bends GeF₆ groups"}, {"frequency_cm-1": 254, "symmetry": "E", "area_percent_of_strongest": "<1", "kinetic_energy_and_motion": "F 94%; bends GeF₆ groups"}, {"frequency_cm-1": 268, "symmetry": "E", "area_percent_of_strongest": "<1", "kinetic_energy_and_motion": "Li 53%, F 39%"}, {"frequency_cm-1": 280, "symmetry": "A1", "area_percent_of_strongest": "<1", "kinetic_energy_and_motion": "F 95%; bends GeF₆ groups"}, {"frequency_cm-1": 293, "symmetry": "E", "area_percent_of_strongest": "<1", "kinetic_energy_and_motion": "Li 73%, F 23%"}, {"frequency_cm-1": 294, "symmetry": "E", "area_percent_of_strongest": "<1", "kinetic_energy_and_motion": "Li 61%, F 34%"}, {"frequency_cm-1": 302, "symmetry": "E", "area_percent_of_strongest": "<1", "kinetic_energy_and_motion": "Li 67%, F 31%"}, {"frequency_cm-1": 305, "symmetry": "A1", "area_percent_of_strongest": 1, "kinetic_energy_and_motion": "Li 81%, F 19%"}, {"frequency_cm-1": 319, "symmetry": "A1", "area_percent_of_strongest": "<1", "kinetic_energy_and_motion": "F 66%, Ge 32%; bends GeF₆ groups"}, {"frequency_cm-1": 322, "symmetry": "E", "area_percent_of_strongest": 2, "kinetic_energy_and_motion": "F 82%; bends GeF₆ groups"}, {"frequency_cm-1": 327, "symmetry": "E", "area_percent_of_strongest": 5, "kinetic_energy_and_motion": "F 93%; bends GeF₆ groups"}, {"frequency_cm-1": 341, "symmetry": "E", "area_percent_of_strongest": 2, "kinetic_energy_and_motion": "F 56%, Li 42%"}, {"frequency_cm-1": 347, "symmetry": "A1", "area_percent_of_strongest": 8, "kinetic_energy_and_motion": "F 100%; bends GeF₆ groups"}, {"frequency_cm-1": 351, "symmetry": "E", "area_percent_of_strongest": 3, "kinetic_energy_and_motion": "F 57%, Li 39%; bends GeF₆ groups"}, {"frequency_cm-1": 361, "symmetry": "A1", "area_percent_of_strongest": 2, "kinetic_energy_and_motion": "F 98%; bends GeF₆ groups"}, {"frequency_cm-1": 377, "symmetry": "E", "area_percent_of_strongest": "<1", "kinetic_energy_and_motion": "Li 38%, F 38%, Ge 23%; bends GeF₆ groups"}, {"frequency_cm-1": 425, "symmetry": "E", "area_percent_of_strongest": "<1", "kinetic_energy_and_motion": "F 62%, Li 30%; bends GeF₆ groups"}, {"frequency_cm-1": 428, "symmetry": "A1", "area_percent_of_strongest": "<1", "kinetic_energy_and_motion": "Li 86%"}, {"frequency_cm-1": 449, "symmetry": "E", "area_percent_of_strongest": "<1", "kinetic_energy_and_motion": "F 52%, Li 43%"}, {"frequency_cm-1": 490, "symmetry": "E", "area_percent_of_strongest": 8, "kinetic_energy_and_motion": "F 96%; stretches Ge–F antisymmetrically"}, {"frequency_cm-1": 497, "symmetry": "E", "area_percent_of_strongest": "<1", "kinetic_energy_and_motion": "F 93%; stretches Ge–F antisymmetrically"}, {"frequency_cm-1": 504, "symmetry": "E", "area_percent_of_strongest": 5, "kinetic_energy_and_motion": "F 98%; stretches Ge–F antisymmetrically"}, {"frequency_cm-1": 581, "symmetry": "A1", "area_percent_of_strongest": "<1", "kinetic_energy_and_motion": "F 75%, Ge 23%; stretches Ge–F antisymmetrically"}, {"frequency_cm-1": 597, "symmetry": "E", "area_percent_of_strongest": "<1", "kinetic_energy_and_motion": "F 75%, Ge 24%; stretches Ge–F antisymmetrically"}, {"frequency_cm-1": 619, "symmetry": "A1", "area_percent_of_strongest": 100, "kinetic_energy_and_motion": "F 99%; stretches Ge–F symmetrically"}, {"frequency_cm-1": 639, "symmetry": "A1", "area_percent_of_strongest": 11, "kinetic_energy_and_motion": "F 94%; stretches Ge–F symmetrically"}, {"frequency_cm-1": 640, "symmetry": "E", "area_percent_of_strongest": "<1", "kinetic_energy_and_motion": "F 64%, Ge 31%; stretches Ge–F antisymmetrically"}, {"frequency_cm-1": 647, "symmetry": "E", "area_percent_of_strongest": "<1", "kinetic_energy_and_motion": "F 65%, Ge 31%; stretches Ge–F antisymmetrically"}], "optical_modes_by_where_symmetry_allows_them": {"Raman": "12A1", "infrared": "14A2", "Raman and infrared": "26E"}, "mean_electronic_permittivity": 2.04}, "ground_state": {"method": "r²SCAN", "program": "dft", "energy_above_hull_meV_per_atom": 0, "magnetic_order": "none"}, "notes_on_the_results": {"notes": ["In the vibration at 619 cm⁻¹, with the largest move of an atom taken as 0.1 Å, the first-order changes of length include +0.04 to +0.10 Å for Ge–F (1.80 Å long) and −0.09 to +0.01 Å for Li–F (1.94 to 2.14 Å long, and changing most at 1.97).", "For the three strongest lines, the sites with at least 15% of the kinetic energy are: F3 (46%) and F2 (44%) in the A1 line at 619 cm⁻¹; F1 (86%) in the A1 line at 639 cm⁻¹; F3 (52%) and F2 (40%) in the E line at 490 cm⁻¹. An element's sites are numbered in the structure's order.", "Polar modes are given at their transverse frequencies, with only the Raman area that is scattered within about 15 cm⁻¹ of those. Their longitudinal and oblique waves scatter at other frequencies, up to 683 cm⁻¹, and are left out of the lines, the total and the shares."]}, "run_times": {"this_property": ["r²SCAN DFPT Γ-point phonons, permittivity and Born charges with their ground state (27 atoms, 36 k-points, further k-points of its own for the field's response): 5 s on one H100 GPU.", "r²SCAN DFPT Raman tensors and χ⁽²⁾ with their ground state (27 atoms, 16 k-points, 45-point k-mesh for the density and further k-points of its own for the field's response): 5 s on one H100 GPU.", "Together these used 10 s of an H100."]}}